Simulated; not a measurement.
{"formula": "GaSe", "space_group": "R3m", "property": "Bader charges", "method": {"name": "r²SCAN+rVV10, with Bader's analysis of the density", "program": "our DFT code", "known_error": "In our tests on over 100 crystals, our DFT code's and VASP's mean charges of an element differed by 0.01 e in the median, and by about 0.3 e at most, in perchlorates, where our DFT code's match a calculation with all the electrons."}, "notes": ["A Bader charge is not an oxidation state: in a salt it's usually smaller, and in an alloy it also counts how the atoms share the space.", "Our own script averages the atoms' charges, and gives any maximum of the density on a bond between two like atoms of a non-metal or metalloid to those atoms.", "The remaining notes are on the crystal's structure and ground state.", "The gap in r²SCAN+rVV10 is typically 20 to 30% too narrow, by our tests."], "structure": {"cell": {"a": 3.755, "c": 24.095}, "sites": [["Ga", "3a", 0, 0, 0], ["Ga", "3a", 0, 0, 0.1009], ["Se", "3a", 0, 0, 0.2853], ["Se", "3a", 0, 0, 0.4823]], "relaxed_in": "r²SCAN+rVV10", "starting_structure": "a calculated one from the Materials Project"}, "values": {"mean_charges_e": {"Ga": 0.73, "Se": -0.73}, "mean_basin_volumes_Å3": {"Ga": 17.2, "Se": 31.8}}, "ground_state": {"method": "r²SCAN+rVV10", "program": "our DFT code", "energy_above_hull_meV_per_atom": 0, "magnetic_order": "none"}, "run_times": {"this_property": ["Our DFT code, r²SCAN+rVV10 single point with Bader charges (4 atoms, 400 k-points): 7 s on 4 vCPUs (AMD EPYC)."]}}